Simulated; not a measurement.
{"formula": "La2In", "space_group": "P-6m2", "property": "altermagnetism and spin splitting", "method": {"name": "r²SCAN", "program": "dft", "known_error": "Its classing of a given order agreed with a second analysis for all 137 antiferromagnets in our tests, so it is as sure as the calculated order and structure."}, "notes": ["These values belong to the calculated collinear order, which may well not be the real one, and another order would have others."], "caution": "The crystal's structure or ground state is in some doubt; see the notes after the results.", "structure": {"cell": {"a": 5.703, "c": 7.085}, "sites": [["La", "1a", 0, 0, 0], ["La", "1d", "1/3", "2/3", 0.5], ["La", "2i", "2/3", "1/3", 0.228], ["In", "1b", 0, 0, 0.5], ["In", "1c", "1/3", "2/3", 0]], "relaxed_in": "r²SCAN", "starting_structure": "a calculated one from the Materials Project"}, "values": {"is_altermagnet": false, "largest_spin_moment_within_a_sphere_μB": 0.34}, "ground_state": {"method": "r²SCAN", "program": "dft", "energy_above_hull_meV_per_atom": 7, "magnetic_order": "antiferromagnetic"}, "notes_on_the_results": {"notes": ["In the calculated order, spins are parallel out to 3.67 Å, and opposed in all of the La3–La3 pairs at 3.85 Å. An element's sites are numbered as they come in the structure. The real crystal's pattern can be another.", "It isn't an altermagnet, since a translation takes one spin's atoms to the other's, which makes the two spins' bands the same at every k-point. None of the orders that were searched is one.", "The remaining notes are on the crystal's structure and ground state.", "The crystal's relaxation began in space group P6_3/mmc with 6 atoms in the primitive cell, and didn't keep that symmetry.", "Only some starts reach its moments, and DFT often gives such a metal moments that the real one lacks, so this one's may not be real."]}}